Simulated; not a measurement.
{"film": "hydrogenated amorphous carbon (a-C:H) with 36% H", "guest": "Sc", "method": "Plane-wave PAW DFT in our DFT code, at Γ, in fixed periodic cells with one added atom of the guest. Many starts were proposed by a learned potential, and r²SCAN found every structure here, with a cutoff of 330 eV, coarse grids and a held total spin. Energies are single points at those structures, with a free spin and the program's search for lower electronic states, in r²SCAN, r²SCAN+rVV10 and PBEsol at 570 eV, and in HSE06 and DD-PBE0 at 510 eV. (The cutoffs are smooth, and the program's warnings quote their upper ends, 10% higher.) Another method may prefer another site, spin or path than r²SCAN's. DD-PBE0 is PBE0 with 1/ε∞ of exact exchange, here 0.27. A full shell with a wide gap was tested for a magnetic state only in r²SCAN. There is no spin–orbit coupling, and no thermal or zero-point term. A cell's highest filled and lowest empty Kohn–Sham levels are given where they lie at the guest, shifted for its images, which can put them outside the gap.", "cells": "The film is modelled by 5 periodic cells, with no surface, which were chosen from 12 for a low energy and a wide gap. Each was built from chosen groups, with no dangling bond, by Wooten, Winer and Weaire's bond switching on our own rough springs, at a chosen 1.75 g/cm³, so its chemistry is assumed, and a deposited film has more defects. The learned potential PET-MAD-S 1.6 then relaxed each, with or without a brief anneal, and kept whichever of 20 or more local disturbances lowered it, and r²SCAN+rVV10 relaxed it to zero stress. This record uses 2 of them.", "check_against_measurements": "We found no measured energy of solution or charge level to check these against. Ten ions' bonds in silica, two silicate glasses and As₂Se₃ were a mean of 3.7% from those in X-ray absorption, and mostly too long, which missed our mark of 3%. The measured ions have compensating charges nearby, which these lack, and six are in a glass of another composition.", "known_errors": "Cells scatter by a median 0.14 eV, and in 10 trials another seed's first search moved the stablest energy by a mean of 0.15 eV (each about 6% of a typical one), and at worst by 0.65 eV. In cells four times as large, 9 energies at charge +1 moved by a mean of 0.02 eV (about 1%), 16 at +2 by 0.10 eV (2%), and 10 at higher charges by 0.25 eV (5%), and at worst by 0.53 eV. About a tenth of charged sites have a potential that is centred away from the guest, and can be further off. VASP's r²SCAN, at the same structures, differed from 21 energies of solution by a mean of 0.04 eV (1.5%). A search twice as hard found a site over 0.1 eV lower for 16 of 81 charges, and ended that much higher for 3. Real films have rarer and deeper sites, and other defects, than a few small cells do, and their density may differ.", "film_alone": {"atoms_in_a_cell": {"C": 96, "H": 54}, "density_g_per_cm3": 1.75, "r²SCAN_permittivity_at_Γ_as_a_median_of_three_cells": {"static": 3.82, "optical": 3.73}, "gap_at_Γ_eV": {"r²SCAN": 2.42, "r²SCAN+rVV10": 2.41, "PBEsol": 2.22, "HSE06": 3.15, "DD-PBE0": 4.03}}, "definitions": "An energy of solution is that of moving one atom from its own crystal (hcp Sc, relaxed in each semilocal method on a dense mesh), or from the vacuum, to the lowest site found in a cell. Any electrons go to or from the middle of that method's gap. A real contact sets another Fermi level, and each eV higher adds the charge × 1 eV, so a negative energy needn't mean that the metal dissolves. A charge is the whole cell's, and needn't be the guest's oxidation state. Its images are corrected by Kumagai and Oba's scheme. Charges from 0 to +2 were tried. A learned potential relaxed over 100 starts in a cell, in its voids and its bonds, and at each charge r²SCAN relaxed the lowest few and some others. The guest replaces no atom, so a slow reaction with the film could end lower. A charge has values only if r²SCAN leaves no loose electron, hole or spin in the film in at least half of the cells, though the film's own bonds may take up or give a pair of electrons. A level under 0 or over the gap lies in a band. Two of the film's atoms count as bonded up to 0.33 Å over their covalent radii's sum, unless both are Si, Ge, B or P and they share two or more N, O or C neighbours. A bond is listed as broken or made only if their distance also changes by over 0.5 Å, and a metal's contacts with metals, Si or Ge aren't listed.", "stablest_charge_at_mid-gap": {"r²SCAN": "0", "r²SCAN+rVV10": "0", "HSE06": "0", "DD-PBE0": "0"}, "its_mean_energy_of_solution_eV": {"from_the_free_atom": {"PBEsol": -4.46}}, "references'_moments_μB": {"the_free_atom": 1.0, "an_atom_of_its_crystal": {"r²SCAN": 0.7, "r²SCAN+rVV10": 0.7, "PBEsol": 0.0}}, "mean_charge_levels_over_the_valence_edge_eV": {"r²SCAN": {"+2/+1": -1.03}, "r²SCAN+rVV10": {"+2/+1": -1.02, "+1/0": 1.18}, "PBEsol": {"+2/+1": -1.0, "+1/0": 1.21}, "HSE06": {"+2/+1": -0.72, "+1/0": 1.55}, "DD-PBE0": {"+2/+1": -0.3, "+1/0": 1.97}}, "methods_agree_on": {"the_stablest_charge": false, "the_sign_from_its_crystal": false, "the_sign_from_the_free_atom": true}, "by_charge": {"0": {"mean_from_its_crystal_eV": {"PBEsol": 0.17}, "mean_from_the_free_atom_eV": {"PBEsol": -4.36}, "r²SCAN_lowest_sites": {"cell 1": {"film's_bonds_changed": {"broken": {"C–H": 1}}, "neighbours_Å": "H 1.88, H 2.23, C 2.29, C 2.33, C 2.44, C 2.48, C 2.57", "guest's_Bader_charge_e": 1.7, "cell's_moment_μB": 1.0, "guest's_Hirshfeld_moment_μB": 0.37, "highest_filled_level": {"over_the_film's_valence_edge_eV": 0.86, "share_on_the_guest": 0.31}, "lowest_empty_level": {"over_the_film's_valence_edge_eV": 1.69, "share_on_the_guest": 0.24}}, "cell 2": {"from_its_crystal_eV": -1.13, "film's_bonds_changed": {"broken": {"C–H": 4}, "made": {"C–H": 4, "C–C": 1}}, "neighbours_Å": "H 1.97, C 2.13, C 2.16, C 2.35, C 2.43, C 2.67, C 2.73", "guest's_Bader_charge_e": 1.72, "cell's_moment_μB": 1.0, "guest's_Hirshfeld_moment_μB": 0.01}}}, "+1": {"mean_from_its_crystal_eV": {"r²SCAN": 0.13, "r²SCAN+rVV10": -0.02}, "mean_from_the_free_atom_eV": {"r²SCAN": -3.88, "r²SCAN+rVV10": -4.22, "PBEsol": -4.46, "DD-PBE0": -3.17}, "r²SCAN_lowest_sites": {"cell 1": {"from_its_crystal_eV": 0.5, "charge_correction_in_that_eV": 0.49, "film's_bonds_changed": {"broken": {"C–C": 1}}, "neighbours_Å": "C 2.17, C 2.23, H 2.29, H 2.37, C 2.43, C 2.43, C 2.50, C 2.53", "guest's_Bader_charge_e": 1.78, "cell's_moment_μB": 0}, "cell 2": {"from_its_crystal_eV": -0.24, "charge_correction_in_that_eV": 0.53, "film's_bonds_changed": {"broken": {"C–H": 1}, "made": {"C–H": 1}}, "neighbours_Å": "H 1.95, H 2.09, C 2.20, C 2.22, C 2.31, C 2.33, C 2.37, C 2.43, H 2.46, C 2.49", "guest's_Bader_charge_e": 1.68, "cell's_moment_μB": 0, "lowest_empty_level": {"over_the_film's_valence_edge_eV": 0.46, "share_on_the_guest": 0.11}, "atoms_within_3.6_Å_of_the_guest_xyz": "H -0.24 -1.92 -0.26; H 1.98 -0.36 -0.57; C 0.31 1.76 -1.27; C -1.91 -0.61 -0.94; C -0.94 -0.41 2.07; C 0.09 0.58 2.26; C -1.09 1.78 -1.12; C -1.42 1.96 0.27; C -1.21 -1.95 -0.85; H 0.11 -0.38 -2.42; C -0.25 2.29 0.95; C 0.89 2.50 -0.04; C 2.75 -0.27 0.22; C -2.43 0.09 1.52; C -0.77 -1.82 2.12; C 2.51 0.74 1.30; C 1.55 0.33 2.47; H -2.23 -0.41 -1.96; H 0.77 1.83 -2.24; C -2.97 -0.47 0.11; H -1.81 1.72 -1.92; C 0.29 -1.37 -2.87; H 2.87 -1.27 0.65; C 2.21 2.20 0.75; C -0.14 2.09 2.45; C -2.60 1.62 1.14; C -0.75 -2.31 -2.26; H 1.76 -0.71 2.74; C 1.75 -1.68 -2.48; C -1.94 -3.03 0.09"}}}, "+2": {"mean_from_its_crystal_eV": {"r²SCAN": 2.37, "r²SCAN+rVV10": 2.2, "PBEsol": 2.18}, "mean_from_the_free_atom_eV": {"r²SCAN": -1.64, "r²SCAN+rVV10": -1.99, "PBEsol": -2.35, "HSE06": -0.92, "DD-PBE0": -0.86}, "r²SCAN_lowest_sites": {"cell 1": {"from_its_crystal_eV": 2.71, "charge_correction_in_that_eV": 1.88, "film's_bonds_changed": "none", "neighbours_Å": "H 2.23, C 2.26, H 2.29, C 2.31, C 2.34, C 2.39, C 2.59, C 2.62, C 2.69, C 2.78", "guest's_Bader_charge_e": 1.69, "cell's_moment_μB": 1.0, "guest's_Hirshfeld_moment_μB": 0.39, "highest_filled_level": {"over_the_film's_valence_edge_eV": -1.43, "share_on_the_guest": 0.36}, "lowest_empty_level": {"over_the_film's_valence_edge_eV": -0.5, "share_on_the_guest": 0.25}, "atoms_within_3.6_Å_of_the_guest_xyz": "H -2.00 -0.90 -0.39; C 1.09 0.31 1.96; H -0.33 -0.55 -2.20; C 0.53 -1.18 -1.92; C 2.08 -0.18 1.05; C 0.52 1.57 1.72; C 0.86 2.39 0.47; C -0.39 2.55 -0.43; C 1.95 1.81 -0.37; C 2.66 0.78 0.12; C -0.07 -2.78 0.07; C -1.15 -2.44 0.84; C -2.37 -1.63 0.36; H 0.78 -0.29 2.81; C 2.48 -1.43 0.64; H -0.17 2.54 -1.49; C 0.24 -2.59 -1.43; H -2.58 0.19 1.60; C 1.66 -1.10 -2.66; C -3.05 -0.80 1.50; H 1.37 0.84 -3.11; C -0.33 2.22 2.81"}, "cell 2": {"from_its_crystal_eV": 2.03, "charge_correction_in_that_eV": 1.89, "film's_bonds_changed": {"broken": {"C–H": 1}, "made": {"C–H": 1}}, "neighbours_Å": "H 1.95, H 2.06, C 2.20, C 2.21, C 2.35, C 2.39, H 2.41, C 2.42, C 2.48, C 2.54", "guest's_Bader_charge_e": 1.71, "cell's_moment_μB": 1.0, "guest's_Hirshfeld_moment_μB": 0.05, "atoms_within_3.6_Å_of_the_guest_xyz": "H -0.27 -1.91 -0.24; H 1.96 -0.39 -0.53; C 0.24 1.80 -1.24; C -1.94 -0.58 -0.89; C -0.98 -0.39 2.10; C -1.15 1.79 -1.08; H 0.06 -0.35 -2.39; C 0.04 0.58 2.35; C -1.25 -1.93 -0.82; C -1.46 1.98 0.31; C -0.31 2.32 0.98; C 0.84 2.52 -0.01; C 2.71 -0.26 0.27; C 2.46 0.76 1.34; C -2.47 0.11 1.56; C -0.81 -1.82 2.16; H 0.71 1.82 -2.21; C 1.50 0.34 2.54; H -2.26 -0.38 -1.91; C -3.01 -0.45 0.15; C 0.25 -1.34 -2.83; H -1.87 1.74 -1.88; C 2.16 2.21 0.78; H 2.85 -1.26 0.71; C -0.18 2.10 2.48; C -0.79 -2.29 -2.23; C -2.65 1.64 1.18; H 1.73 -0.69 2.81; C 1.71 -1.66 -2.43"}}}}, "doubts": ["Some of these results are doubtful; see the notes after them."], "notes_on_the_results": {"doubts": ["No lower charge than the stablest was tried.", "At charge 0 in cell 1, the film ends 1.11 eV lower in r²SCAN once the guest is taken out again, and that gain isn't counted.", "At charge 0 in cell 2, in r²SCAN, r²SCAN+rVV10, PBEsol, HSE06 and DD-PBE0, much of the spin lies in the film, away from the guest.", "At charge 0 in cell 2, the program questions the state or energy in r²SCAN, r²SCAN+rVV10 and PBEsol (unconfirmed_state).", "At charge +2 in cell 2, the program questions the state or energy in HSE06 and DD-PBE0 (gap_may_close).", "At charge +2 in cell 2, the program questions the state or energy in r²SCAN, r²SCAN+rVV10 and PBEsol (unconfirmed_state)."]}, "run_times": ["the guest's starting places, by geometry alone, 2 runs: 18 to 20 s each on 4 vCPUs (AMD EPYC 9755).", "relaxations with a learned potential, and not DFT, 12 runs (151 atoms): 8 to 32 s each on one shared H100.", "relaxations at each charge, in r²SCAN at the searches' cutoff, in our DFT code, 2 runs (151 atoms): 116 to 117 s each on one H100.", "single points in r²SCAN, then r²SCAN+rVV10, then PBEsol, with the search for lower states, in our DFT code, 8 runs (150 to 151 atoms): 64 to 435 s each on 8 vCPUs (AMD EPYC, AMD EPYC 9755).", "single points in HSE06, then DD-PBE0, with the search for lower states, in our DFT code, 2 runs (150 atoms): 14 s each on one H200.", "relaxations of the film with the guest taken out, in r²SCAN at the searches' cutoff, in our DFT code, 2 runs (150 atoms): 346 to 445 s each on 4 vCPUs (AMD EPYC 9755).", "single points in r²SCAN, with the search for lower states, in our DFT code, 2 runs (150 atoms): 68 to 637 s each on 8 vCPUs (AMD EPYC 9755).", "single points in HSE06, then DD-PBE0, with the search for lower states, in our DFT code, 6 runs (151 atoms): 27 to 61 s each on one H100.", "relaxations at each charge, in r²SCAN at the searches' cutoff, in our DFT code (151 atoms): 480 s on 4 vCPUs (AMD EPYC 9755).", "the free atom in r²SCAN, in our DFT code (1 atoms): 70 s on 8 vCPUs (AMD EPYC).", "the free atom in r²SCAN+rVV10, in our DFT code (1 atoms): 98 s on 8 vCPUs (AMD EPYC).", "the free atom in PBEsol, in our DFT code (1 atoms): 54 s on 8 vCPUs (AMD EPYC).", "the free atom in HSE06, in our DFT code (1 atoms): 101 s on 8 vCPUs (AMD EPYC).", "the free atom in DD-PBE0, in our DFT code (1 atoms): 435 s on 8 vCPUs (Intel Xeon).", "the guest's own crystal, relaxed in r²SCAN, in our DFT code (2 atoms): 36 s on 8 vCPUs (AMD EPYC).", "the guest's own crystal, relaxed in r²SCAN+rVV10, in our DFT code (2 atoms): 35 s on 8 vCPUs (AMD EPYC).", "the guest's own crystal, relaxed in PBEsol, in our DFT code (2 atoms): 18 s on 8 vCPUs (AMD EPYC)."]}